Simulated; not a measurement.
{"formula": "ZnGa2O4", "space_group": "Fd-3m", "property": "lattice thermal conductivity", "of": {"temperature_K": 300}, "method": {"name": "the phonons' Boltzmann equation with three-phonon, four-phonon and isotope scattering, and wave-like tunnelling between branches, on forces from r²SCAN", "program": "The DFT code, phono3py 4.13 and FourPhonon 1.3, with our own scripts for the force constants", "known_error": "In our test of r²SCAN near 300 K on 44 crystals that are bonded in three dimensions, it lay typically 13% above single crystals' measured values and 50% above polycrystals', and one in ten was off by a factor of 2."}, "notes": ["The crystal is taken as perfectly ordered, and any mixing of its elements on one kind of site, as in a solid solution, would usually lower the conductivity, and greatly if their masses differ widely.", "The conductivity is a mean over directions, for the perfect lattice as it is at 0 K, whether or not that survives to this temperature.", "The force constants were fitted to the forces in 44 randomly displaced supercells, with Born charges found by perturbation theory with r²SCAN.", "The strongest bonds set the cubic forces' share, which says little of a loosely held atom.", "The carriers' medians are weighted by the heat that each mode carries, and that of the free path needn't be the product of the other two. These medians follow whichever modes still carry the heat, so more scattering can raise them.", "Branches are counted from the lowest at each wavevector.", "The phonons' mesh has 729 wavevectors, and a listed mode's share of the heat is that of all its equivalent wavevectors together. The modes nearest Γ also stand for the longer waves that the mesh misses, so their shares, and those of the lowest frequencies, depend on the mesh.", "Tunnelling between branches is in the conductivity, and is left out of the shares of the heat and of the medians. Tunnelling isn't calculated again for any figure in grains, with one isotope or without four-phonon scattering.", "The grains' walls are taken to scatter every phonon.", "Wavevectors q are in the reciprocal axes of the conventional cell.", "The remaining notes are on the crystal's structure and ground state.", "The gap in r²SCAN is typically 20 to 30% too narrow, by our tests."], "caution": "The crystal's structure or ground state is in some doubt; see the notes after the results.", "structure": {"origin_choice": 2, "cell": {"a": 8.328}, "sites": [["Zn", "8a", 0.125, 0.125, 0.125], ["Ga", "16d", 0.5, 0.5, 0.5], ["O", "32e", 0.2616, 0.2616, 0.2616]], "relaxed_in": "r²SCAN", "starting_structure": "a calculated one from the Materials Project"}, "values": {"conductivity_W_per_m_K": 24, "isotopically_pure_conductivity_W_per_m_K": 24, "conductivity_in_100_nm_grains_W_per_m_K": 9.8, "lattice_thermal_diffusivity_mm2_per_s": 7.9, "isochoric_heat_capacity_MJ_per_m3_K": 3.03, "heat_carriers": {"median_free_path_nm": 180, "median_speed_km_per_s": 3.7, "median_lifetime_ps": 44, "percent_of_heat_capacity_that_carries_half_the_heat": 0.49}, "frequency_below_which_heat_is_carried_cm-1": {"50%": 59, "90%": 149}, "percent_of_heat_by_frequency_cm-1": {"0 to 50": 21, "50 to 75": 37, "75 to 100": 17, "100 to 125": 12, "125 to 150": 3, "150 to 175": 1, "175 to 200": 1, "200 to 225": 2, "225 to 250": 1, "over 250": 5}, "percent_of_heat_by_branch": {"1": 27, "2": 32, "3": 29, "4": 0, "5": 1, "6": 1, "7 to 42": 9}, "modes_that_carry_the_most_heat": [{"branch": 3, "at": "q = (1/9, 1/9, 1/9)", "equivalent_wavevectors": 8, "frequency_cm-1": 58, "speed_km_per_s": 7.4, "lifetime_ps": 100, "percent_of_heat": 13.5}, {"branch": 1, "at": "q = (1/9, 1/9, 1/9)", "equivalent_wavevectors": 8, "frequency_cm-1": 27, "speed_km_per_s": 3.4, "lifetime_ps": 190, "percent_of_heat": 5.3}, {"branch": 2, "at": "q = (1/9, 1/9, 1/9)", "equivalent_wavevectors": 8, "frequency_cm-1": 27, "speed_km_per_s": 3.4, "lifetime_ps": 190, "percent_of_heat": 5.3}, {"branch": 3, "at": "q = (2/9, 0, 0)", "equivalent_wavevectors": 6, "frequency_cm-1": 59, "speed_km_per_s": 6.5, "lifetime_ps": 66, "percent_of_heat": 4.8}, {"branch": 2, "at": "q = (2/9, 0, 0)", "equivalent_wavevectors": 6, "frequency_cm-1": 38, "speed_km_per_s": 4.2, "lifetime_ps": 140, "percent_of_heat": 4.2}, {"branch": 1, "at": "q = (2/9, 0, 0)", "equivalent_wavevectors": 6, "frequency_cm-1": 38, "speed_km_per_s": 4.2, "lifetime_ps": 140, "percent_of_heat": 4.2}, {"branch": 1, "at": "q = (1/3, 1/9, 1/9)", "equivalent_wavevectors": 24, "frequency_cm-1": 54, "speed_km_per_s": 4.0, "lifetime_ps": 47, "percent_of_heat": 4.0}, {"branch": 3, "at": "q = (1/3, 1/9, 1/9)", "equivalent_wavevectors": 24, "frequency_cm-1": 102, "speed_km_per_s": 6.5, "lifetime_ps": 18, "percent_of_heat": 3.9}], "heat_capacity_weighted_anharmonic_linewidth_percent_of_frequency": 1.5, "cubic_forces_at_classical_thermal_displacements_percent_of_harmonic": 14, "four_phonon_percent_of_heat_carrying_phonons_scattering": 4, "tunnelling_percent_of_conductivity": 3}, "measured": ["The measured thermal conductivity of the lattice is 22.1 W/(m K), at room temperature, by the laser flash technique, on a single crystal (Galazka et al., APL Materials, 2019).", "Defects scatter too, so a real sample's value tends to lie below a perfect crystal's.", "Measured: thermal conductivity 22.1 W/(m K) (spinel, single crystal, 298 K)."], "ground_state": {"method": "r²SCAN", "program": "dft", "energy_above_hull_meV_per_atom": 0, "magnetic_order": "none"}, "notes_on_the_results": {"notes": ["The conductivity would be 4% higher without four-phonon scattering, and unchanged in the relaxation-time approximation.", "Our own correction for the longest sound waves, which phono3py's mesh samples poorly, gives 18% of the conductivity.", "A separate calculation of its harmonic spectrum, by frozen waves, found no imaginary mode at its own wavevectors.", "The remaining notes are on the crystal's structure and ground state.", "Learned potentials relaxed some other structures of this formula and put them higher, and DFT didn't calculate them, so one may still be lower."]}, "run_times": {"this_property": ["Drawing of randomly displaced supercells: 1 s on 4 vCPUs (Intel Xeon).", "r²SCAN single point, 31 runs: from 8 s (56 atoms, 9 k-points) to 63 s (70 atoms, 9 k-points) on 16 vCPUs, summing to 10 min.", "r²SCAN single point, 15 runs: from 13 s (42 atoms, 9 k-points) to 1.9 min (70 atoms, 12 k-points) on 4 vCPUs, summing to 11 min.", "r²SCAN single point, 2 runs: 2 s (56 atoms, 9 k-points) and 3 s (70 atoms, 2×2×2 k-mesh) on one H100 GPU.", "r²SCAN DFPT permittivity and Born charges with their ground state (14 atoms, 4×4×4 k-mesh, 6×6×6 k-mesh for the field's response in a reduced basis): 2.1 min on 4 vCPUs (Intel Xeon).", "phono3py and FourPhonon, phonon Boltzmann transport with three-phonon scattering and randomly sampled four-phonon processes, after a fit of force constants to given forces (14 atoms, 729 three-phonon q-points): 78 s on 16 vCPUs (AMD EPYC).", "Together these used 3.9 vCPU-hours and 5 s of an H100."]}}